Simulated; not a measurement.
{"series": "A film of polar (Pca2₁) HfO₂ (001), 8 cation planes thick, at the polar bulk's lattice, between two like electrodes, with 1/2 H added for each outermost cation at the top face", "what_changes": "both electrodes", "about": "These values are gathered from the members' own records, and the series may have further members that aren't given here. A pair of members is compared in the methods that have both. The methods disagree on it if two put it in opposite orders, each by more than any stated margin, and it's otherwise too close to tell if one is within that margin. Signs are counted likewise. A percentage is null where the mean size is within the margin. Agreement between methods doesn't show that they're right.", "quantities": [{"quantity": "the electron barrier at the top electrode, with the polarisation pointing towards it, with HSE06's band edges, in eV", "methods_and_checks": ["Each is a shorted, periodic stack at 0 K, relaxed in r²SCAN+rVV10 in VASP from one domain, with interfaces that the learned potential PET-MAD proposed. The other methods are single points on that structure. The electrodes are strained onto the film, by amounts and in cells that can differ between members. An alloy is one ordered arrangement. A stack with an electrode of pure Fe, Co or Ni has collinear spin, and any other has no spin, even if it's magnetic. A barrier is the distance from the Fermi level to the film's band edge, extrapolated to its outermost cations along the straight line of the electrostatic potential at its middle's atoms, whose slope is the field. In a polar (001) fluorite that line is fitted with a tail from each face, which falls to 31% a plane, so its field is the one that the middle would have without the faces' distortions. The values with HSE06's edges are r²SCAN+rVV10's, moved by HSE06's shift of the edge in the film's bulk, so for one bulk their changes are r²SCAN+rVV10's own. These ideal interfaces miss our marks against measured ones, which are rough, oxidised and full of defects. Our 52 barriers with HSE06's edges are a mean of 0.6 eV (28%) off, counting three that we couldn't calculate as wholly wrong, and their changes between electrodes 0.47 eV (94%), with 71% of signs right. In GaN the Fermi level always came out too near the valence band, by up to 1.2 eV. In our own tests, HSE06 in the whole stack differed from its edges alone by a mean of 0.15 eV, and by up to 0.7 (25%). An electrode twice as thick moved two stacks' barriers by up to 0.07 eV (3%), and Quantum ESPRESSO matched VASP's PBEsol barriers to a mean of 0.01 eV (under 1%). Faces of nearly the same energy can have very different barriers, and the search can miss a lower one. Between HfO₂, Hf₀.₅Zr₀.₅O₂ and ZrO₂ on one electrode, beyond the usual shift between those films, 30% of the barriers differed by over 0.25 eV (14% of their mean), and the worst by 2.5 eV, which can reverse the change on switching. So such a difference may come from the face that was found, and not from the film or electrode."], "members": [{"member": "Mo(110)", "note": "Its cell has 79 Å², with an electrode strained by up to 2%. It has doubts on the k-mesh.", "HSE06's edges on r²SCAN+rVV10's line-up": 2.68}, {"member": "Ti-ended TiN(111)", "note": "Its cell has 79 Å², with an electrode strained by up to 1%. It has doubts on spin.", "HSE06's edges on r²SCAN+rVV10's line-up": 2.1}, {"member": "W(110)", "note": "Its cell has 79 Å², with an electrode strained by up to 2%. It has doubts on the k-mesh.", "HSE06's edges on r²SCAN+rVV10's line-up": 2.62}]}, {"quantity": "the electron barrier at the top electrode, with the polarisation pointing towards it, in eV", "methods_and_checks": ["Each is a shorted, periodic stack at 0 K, relaxed in r²SCAN+rVV10 in VASP from one domain, with interfaces that the learned potential PET-MAD proposed. The other methods are single points on that structure. The electrodes are strained onto the film, by amounts and in cells that can differ between members. An alloy is one ordered arrangement. A stack with an electrode of pure Fe, Co or Ni has collinear spin, and any other has no spin, even if it's magnetic. A barrier is the distance from the Fermi level to the film's band edge, extrapolated to its outermost cations along the straight line of the electrostatic potential at its middle's atoms, whose slope is the field. In a polar (001) fluorite that line is fitted with a tail from each face, which falls to 31% a plane, so its field is the one that the middle would have without the faces' distortions. These ideal interfaces miss our marks against measured ones, which are rough, oxidised and full of defects. Our 52 barriers with HSE06's edges are a mean of 0.6 eV (28%) off, counting three that we couldn't calculate as wholly wrong, and their changes between electrodes 0.47 eV (94%), with 71% of signs right. In GaN the Fermi level always came out too near the valence band, by up to 1.2 eV. In our own tests, HSE06 in the whole stack differed from its edges alone by a mean of 0.15 eV, and by up to 0.7 (25%). An electrode twice as thick moved two stacks' barriers by up to 0.07 eV (3%), and Quantum ESPRESSO matched VASP's PBEsol barriers to a mean of 0.01 eV (under 1%). Faces of nearly the same energy can have very different barriers, and the search can miss a lower one. Between HfO₂, Hf₀.₅Zr₀.₅O₂ and ZrO₂ on one electrode, beyond the usual shift between those films, 30% of the barriers differed by over 0.25 eV (14% of their mean), and the worst by 2.5 eV, which can reverse the change on switching. So such a difference may come from the face that was found, and not from the film or electrode."], "members": [{"member": "Mo(110)", "note": "Its cell has 79 Å², with an electrode strained by up to 2%. It has doubts on the k-mesh.", "r²SCAN+rVV10": 2.25, "PBEsol": 1.97, "LDA": 1.88, "RPBE": 2.1, "TASK": 2.73}, {"member": "Ti-ended TiN(111)", "note": "Its cell has 79 Å², with an electrode strained by up to 1%. It has doubts on spin.", "r²SCAN+rVV10": 1.68, "PBEsol": 1.48, "LDA": 1.42, "RPBE": 1.58, "TASK": 2.08}, {"member": "W(110)", "note": "Its cell has 79 Å², with an electrode strained by up to 2%. It has doubts on the k-mesh.", "r²SCAN+rVV10": 2.2, "PBEsol": 1.91, "LDA": 1.82, "RPBE": 2.03, "TASK": 2.69}], "agreement": {"margin": 0.05, "all methods": {"on_each_member's_sign": {"agree": 3, "disagree": 0}, "on_each_pair's_order": {"agree": 2, "disagree": 0, "too_close_to_tell": 1}}, "PBEsol against r²SCAN+rVV10": {"on_each_member's_sign": {"agree": 3, "disagree": 0}, "on_each_pair's_order": {"agree": 2, "disagree": 0, "too_close_to_tell": 1}, "mean_difference": -0.257, "mean_absolute_difference_as_percent_of_the_mean_size": 12.6, "mean_absolute_difference_in_changes_between_members_as_percent_of_their_mean_size": 15.8}, "LDA against r²SCAN+rVV10": {"on_each_member's_sign": {"agree": 3, "disagree": 0}, "on_each_pair's_order": {"agree": 2, "disagree": 0, "too_close_to_tell": 1}, "mean_difference": -0.337, "mean_absolute_difference_as_percent_of_the_mean_size": 16.5, "mean_absolute_difference_in_changes_between_members_as_percent_of_their_mean_size": 21.1}, "RPBE against r²SCAN+rVV10": {"on_each_member's_sign": {"agree": 3, "disagree": 0}, "on_each_pair's_order": {"agree": 2, "disagree": 0, "too_close_to_tell": 1}, "mean_difference": -0.14, "mean_absolute_difference_as_percent_of_the_mean_size": 6.9, "mean_absolute_difference_in_changes_between_members_as_percent_of_their_mean_size": 12.3}, "TASK against r²SCAN+rVV10": {"on_each_member's_sign": {"agree": 3, "disagree": 0}, "on_each_pair's_order": {"agree": 2, "disagree": 0, "too_close_to_tell": 1}, "mean_difference": 0.457, "mean_absolute_difference_as_percent_of_the_mean_size": 22.3, "mean_absolute_difference_in_changes_between_members_as_percent_of_their_mean_size": 15.8}}}, {"quantity": "the electron barrier at the top electrode, with the polarisation pointing away from it, with HSE06's band edges, in eV", "methods_and_checks": ["Each is a shorted, periodic stack at 0 K, relaxed in r²SCAN+rVV10 in VASP from one domain, with interfaces that the learned potential PET-MAD proposed. The other methods are single points on that structure. The electrodes are strained onto the film, by amounts and in cells that can differ between members. An alloy is one ordered arrangement. A stack with an electrode of pure Fe, Co or Ni has collinear spin, and any other has no spin, even if it's magnetic. A barrier is the distance from the Fermi level to the film's band edge, extrapolated to its outermost cations along the straight line of the electrostatic potential at its middle's atoms, whose slope is the field. In a polar (001) fluorite that line is fitted with a tail from each face, which falls to 31% a plane, so its field is the one that the middle would have without the faces' distortions. The values with HSE06's edges are r²SCAN+rVV10's, moved by HSE06's shift of the edge in the film's bulk, so for one bulk their changes are r²SCAN+rVV10's own. These ideal interfaces miss our marks against measured ones, which are rough, oxidised and full of defects. Our 52 barriers with HSE06's edges are a mean of 0.6 eV (28%) off, counting three that we couldn't calculate as wholly wrong, and their changes between electrodes 0.47 eV (94%), with 71% of signs right. In GaN the Fermi level always came out too near the valence band, by up to 1.2 eV. In our own tests, HSE06 in the whole stack differed from its edges alone by a mean of 0.15 eV, and by up to 0.7 (25%). An electrode twice as thick moved two stacks' barriers by up to 0.07 eV (3%), and Quantum ESPRESSO matched VASP's PBEsol barriers to a mean of 0.01 eV (under 1%). Faces of nearly the same energy can have very different barriers, and the search can miss a lower one. Between HfO₂, Hf₀.₅Zr₀.₅O₂ and ZrO₂ on one electrode, beyond the usual shift between those films, 30% of the barriers differed by over 0.25 eV (14% of their mean), and the worst by 2.5 eV, which can reverse the change on switching. So such a difference may come from the face that was found, and not from the film or electrode."], "members": [{"member": "Mo(110)", "note": "Its cell has 79 Å², with an electrode strained by up to 2%. It has doubts on the k-mesh.", "HSE06's edges on r²SCAN+rVV10's line-up": 2.24}, {"member": "Ti-ended TiN(111)", "note": "Its cell has 79 Å², with an electrode strained by up to 1%. It has doubts on spin.", "HSE06's edges on r²SCAN+rVV10's line-up": 1.61}, {"member": "W(110)", "note": "Its cell has 79 Å², with an electrode strained by up to 2%. It has doubts on the k-mesh.", "HSE06's edges on r²SCAN+rVV10's line-up": 2.46}]}, {"quantity": "the electron barrier at the top electrode, with the polarisation pointing away from it, in eV", "methods_and_checks": ["Each is a shorted, periodic stack at 0 K, relaxed in r²SCAN+rVV10 in VASP from one domain, with interfaces that the learned potential PET-MAD proposed. The other methods are single points on that structure. The electrodes are strained onto the film, by amounts and in cells that can differ between members. An alloy is one ordered arrangement. A stack with an electrode of pure Fe, Co or Ni has collinear spin, and any other has no spin, even if it's magnetic. A barrier is the distance from the Fermi level to the film's band edge, extrapolated to its outermost cations along the straight line of the electrostatic potential at its middle's atoms, whose slope is the field. In a polar (001) fluorite that line is fitted with a tail from each face, which falls to 31% a plane, so its field is the one that the middle would have without the faces' distortions. These ideal interfaces miss our marks against measured ones, which are rough, oxidised and full of defects. Our 52 barriers with HSE06's edges are a mean of 0.6 eV (28%) off, counting three that we couldn't calculate as wholly wrong, and their changes between electrodes 0.47 eV (94%), with 71% of signs right. In GaN the Fermi level always came out too near the valence band, by up to 1.2 eV. In our own tests, HSE06 in the whole stack differed from its edges alone by a mean of 0.15 eV, and by up to 0.7 (25%). An electrode twice as thick moved two stacks' barriers by up to 0.07 eV (3%), and Quantum ESPRESSO matched VASP's PBEsol barriers to a mean of 0.01 eV (under 1%). Faces of nearly the same energy can have very different barriers, and the search can miss a lower one. Between HfO₂, Hf₀.₅Zr₀.₅O₂ and ZrO₂ on one electrode, beyond the usual shift between those films, 30% of the barriers differed by over 0.25 eV (14% of their mean), and the worst by 2.5 eV, which can reverse the change on switching. So such a difference may come from the face that was found, and not from the film or electrode."], "members": [{"member": "Mo(110)", "note": "Its cell has 79 Å², with an electrode strained by up to 2%. It has doubts on the k-mesh.", "r²SCAN+rVV10": 1.82, "PBEsol": 1.54, "LDA": 1.46, "RPBE": 1.67, "TASK": 2.27}, {"member": "Ti-ended TiN(111)", "note": "Its cell has 79 Å², with an electrode strained by up to 1%. It has doubts on spin.", "r²SCAN+rVV10": 1.18, "PBEsol": 1.03, "LDA": 0.97, "RPBE": 1.11, "TASK": 1.53}, {"member": "W(110)", "note": "Its cell has 79 Å², with an electrode strained by up to 2%. It has doubts on the k-mesh.", "r²SCAN+rVV10": 2.03, "PBEsol": 1.72, "LDA": 1.66, "RPBE": 1.87, "TASK": 2.52}], "agreement": {"margin": 0.05, "all methods": {"on_each_member's_sign": {"agree": 3, "disagree": 0}, "on_each_pair's_order": {"agree": 3, "disagree": 0}}, "PBEsol against r²SCAN+rVV10": {"on_each_member's_sign": {"agree": 3, "disagree": 0}, "on_each_pair's_order": {"agree": 3, "disagree": 0}, "mean_difference": -0.247, "mean_absolute_difference_as_percent_of_the_mean_size": 14.7, "mean_absolute_difference_in_changes_between_members_as_percent_of_their_mean_size": 18.8}, "LDA against r²SCAN+rVV10": {"on_each_member's_sign": {"agree": 3, "disagree": 0}, "on_each_pair's_order": {"agree": 3, "disagree": 0}, "mean_difference": -0.313, "mean_absolute_difference_as_percent_of_the_mean_size": 18.7, "mean_absolute_difference_in_changes_between_members_as_percent_of_their_mean_size": 18.8}, "RPBE against r²SCAN+rVV10": {"on_each_member's_sign": {"agree": 3, "disagree": 0}, "on_each_pair's_order": {"agree": 3, "disagree": 0}, "mean_difference": -0.127, "mean_absolute_difference_as_percent_of_the_mean_size": 7.6, "mean_absolute_difference_in_changes_between_members_as_percent_of_their_mean_size": 10.6}, "TASK against r²SCAN+rVV10": {"on_each_member's_sign": {"agree": 3, "disagree": 0}, "on_each_pair's_order": {"agree": 3, "disagree": 0}, "mean_difference": 0.43, "mean_absolute_difference_as_percent_of_the_mean_size": 25.6, "mean_absolute_difference_in_changes_between_members_as_percent_of_their_mean_size": 16.5}}}, {"quantity": "the upward polarisation in the film's middle, as a share of the bulk's at the same strain, after relaxing from the upward state", "methods_and_checks": ["Each is a shorted, periodic stack at 0 K, relaxed in r²SCAN+rVV10 in VASP from one domain, with interfaces that the learned potential PET-MAD proposed. The other methods are single points on that structure. The electrodes are strained onto the film, by amounts and in cells that can differ between members. An alloy is one ordered arrangement. A stack with an electrode of pure Fe, Co or Ni has collinear spin, and any other has no spin, even if it's magnetic. The barriers' changes on switching also miss our mark. Eight are a mean of 0.7 eV (130%) from measured ones, which is worse than guessing no change. SrRuO₃'s screening length on BaTiO₃ is 2.1 and 3.4 times two measured ones. An electrode twice as thick moved two stacks' changes by 0.05 eV (14 and 10%). Faces of nearly the same energy can have very different barriers, and the search can miss a lower one. Between HfO₂, Hf₀.₅Zr₀.₅O₂ and ZrO₂ on one electrode, beyond the usual shift between those films, 30% of the barriers differed by over 0.25 eV (14% of their mean), and the worst by 2.5 eV, which can reverse the change on switching. So such a difference may come from the face that was found, and not from the film or electrode."], "members": [{"member": "Mo(110)", "note": "Its cell has 79 Å², with an electrode strained by up to 2%. It has doubts on the k-mesh.", "r²SCAN+rVV10": 1.04}, {"member": "Ti-ended TiN(111)", "note": "Its cell has 79 Å², with an electrode strained by up to 1%. It has doubts on spin.", "r²SCAN+rVV10": 1.06}, {"member": "W(110)", "note": "Its cell has 79 Å², with an electrode strained by up to 2%. It has doubts on the k-mesh.", "r²SCAN+rVV10": 1.04}]}, {"quantity": "the downward polarisation in the film's middle, as a share of the bulk's at the same strain, after relaxing from the downward state", "methods_and_checks": ["Each is a shorted, periodic stack at 0 K, relaxed in r²SCAN+rVV10 in VASP from one domain, with interfaces that the learned potential PET-MAD proposed. The other methods are single points on that structure. The electrodes are strained onto the film, by amounts and in cells that can differ between members. An alloy is one ordered arrangement. A stack with an electrode of pure Fe, Co or Ni has collinear spin, and any other has no spin, even if it's magnetic. The barriers' changes on switching also miss our mark. Eight are a mean of 0.7 eV (130%) from measured ones, which is worse than guessing no change. SrRuO₃'s screening length on BaTiO₃ is 2.1 and 3.4 times two measured ones. An electrode twice as thick moved two stacks' changes by 0.05 eV (14 and 10%). Faces of nearly the same energy can have very different barriers, and the search can miss a lower one. Between HfO₂, Hf₀.₅Zr₀.₅O₂ and ZrO₂ on one electrode, beyond the usual shift between those films, 30% of the barriers differed by over 0.25 eV (14% of their mean), and the worst by 2.5 eV, which can reverse the change on switching. So such a difference may come from the face that was found, and not from the film or electrode."], "members": [{"member": "Mo(110)", "note": "Its cell has 79 Å², with an electrode strained by up to 2%. It has doubts on the k-mesh.", "r²SCAN+rVV10": 1.08}, {"member": "Ti-ended TiN(111)", "note": "Its cell has 79 Å², with an electrode strained by up to 1%. It has doubts on spin.", "r²SCAN+rVV10": 1.01}, {"member": "W(110)", "note": "Its cell has 79 Å², with an electrode strained by up to 2%. It has doubts on the k-mesh.", "r²SCAN+rVV10": 1.04}]}, {"quantity": "the top electrode's electron barrier with the polarisation pointing away from it, less that with it pointing towards it, in eV", "methods_and_checks": ["Each is a shorted, periodic stack at 0 K, relaxed in r²SCAN+rVV10 in VASP from one domain, with interfaces that the learned potential PET-MAD proposed. The other methods are single points on that structure. The electrodes are strained onto the film, by amounts and in cells that can differ between members. An alloy is one ordered arrangement. A stack with an electrode of pure Fe, Co or Ni has collinear spin, and any other has no spin, even if it's magnetic. A barrier is the distance from the Fermi level to the film's band edge, extrapolated to its outermost cations along the straight line of the electrostatic potential at its middle's atoms, whose slope is the field. In a polar (001) fluorite that line is fitted with a tail from each face, which falls to 31% a plane, so its field is the one that the middle would have without the faces' distortions. A cubic electrode on a perovskite starts from one registry in both polarities, and otherwise each polarity has its own lowest interfaces. A change in their bonding can outweigh the imperfect screening, and reverse the sign. The barriers' changes on switching also miss our mark. Eight are a mean of 0.7 eV (130%) from measured ones, which is worse than guessing no change. SrRuO₃'s screening length on BaTiO₃ is 2.1 and 3.4 times two measured ones. An electrode twice as thick moved two stacks' changes by 0.05 eV (14 and 10%). Faces of nearly the same energy can have very different barriers, and the search can miss a lower one. Between HfO₂, Hf₀.₅Zr₀.₅O₂ and ZrO₂ on one electrode, beyond the usual shift between those films, 30% of the barriers differed by over 0.25 eV (14% of their mean), and the worst by 2.5 eV, which can reverse the change on switching. So such a difference may come from the face that was found, and not from the film or electrode."], "members": [{"member": "Mo(110)", "note": "Its cell has 79 Å², with an electrode strained by up to 2%. It has doubts on the k-mesh.", "r²SCAN+rVV10": -0.43, "PBEsol": -0.42, "LDA": -0.42, "RPBE": -0.43, "TASK": -0.46}, {"member": "Ti-ended TiN(111)", "note": "Its cell has 79 Å², with an electrode strained by up to 1%. It has doubts on spin.", "r²SCAN+rVV10": -0.49, "PBEsol": -0.46, "LDA": -0.45, "RPBE": -0.47, "TASK": -0.55}, {"member": "W(110)", "note": "Its cell has 79 Å², with an electrode strained by up to 2%. It has doubts on the k-mesh.", "r²SCAN+rVV10": -0.16, "PBEsol": -0.18, "LDA": -0.16, "RPBE": -0.17, "TASK": -0.17}], "agreement": {"margin": 0.05, "all methods": {"on_each_member's_sign": {"agree": 3, "disagree": 0}, "on_each_pair's_order": {"agree": 2, "disagree": 0, "too_close_to_tell": 1}}, "PBEsol against r²SCAN+rVV10": {"on_each_member's_sign": {"agree": 3, "disagree": 0}, "on_each_pair's_order": {"agree": 2, "disagree": 0, "too_close_to_tell": 1}, "mean_difference": 0.00667, "mean_absolute_difference_as_percent_of_the_mean_size": 5.6, "mean_absolute_difference_in_changes_between_members_as_percent_of_their_mean_size": 15.2}, "LDA against r²SCAN+rVV10": {"on_each_member's_sign": {"agree": 3, "disagree": 0}, "on_each_pair's_order": {"agree": 2, "disagree": 0, "too_close_to_tell": 1}, "mean_difference": 0.0167, "mean_absolute_difference_as_percent_of_the_mean_size": 4.6, "mean_absolute_difference_in_changes_between_members_as_percent_of_their_mean_size": 12.1}, "RPBE against r²SCAN+rVV10": {"on_each_member's_sign": {"agree": 3, "disagree": 0}, "on_each_pair's_order": {"agree": 2, "disagree": 0, "too_close_to_tell": 1}, "mean_difference": 0.00333, "mean_absolute_difference_as_percent_of_the_mean_size": 2.8, "mean_absolute_difference_in_changes_between_members_as_percent_of_their_mean_size": 9.1}, "TASK against r²SCAN+rVV10": {"on_each_member's_sign": {"agree": 3, "disagree": 0}, "on_each_pair's_order": {"agree": 3, "disagree": 0}, "mean_difference": -0.0333, "mean_absolute_difference_as_percent_of_the_mean_size": 9.3, "mean_absolute_difference_in_changes_between_members_as_percent_of_their_mean_size": 15.2}}}, {"quantity": "the top electrode's effective screening length, in Å", "methods_and_checks": ["Each is a shorted, periodic stack at 0 K, relaxed in r²SCAN+rVV10 in VASP from one domain, with interfaces that the learned potential PET-MAD proposed. The other methods are single points on that structure. The electrodes are strained onto the film, by amounts and in cells that can differ between members. An alloy is one ordered arrangement. A stack with an electrode of pure Fe, Co or Ni has collinear spin, and any other has no spin, even if it's magnetic. A barrier is the distance from the Fermi level to the film's band edge, extrapolated to its outermost cations along the straight line of the electrostatic potential at its middle's atoms, whose slope is the field. In a polar (001) fluorite that line is fitted with a tail from each face, which falls to 31% a plane, so its field is the one that the middle would have without the faces' distortions. The effective screening length is ε₀ times the barrier's change on switching, over the displacement field's. A cubic electrode on a perovskite starts from one registry in both polarities, and otherwise each polarity has its own lowest interfaces. A change in their bonding can outweigh the imperfect screening, and reverse the sign. The barriers' changes on switching also miss our mark. Eight are a mean of 0.7 eV (130%) from measured ones, which is worse than guessing no change. SrRuO₃'s screening length on BaTiO₃ is 2.1 and 3.4 times two measured ones. An electrode twice as thick moved two stacks' changes by 0.05 eV (14 and 10%). Faces of nearly the same energy can have very different barriers, and the search can miss a lower one. Between HfO₂, Hf₀.₅Zr₀.₅O₂ and ZrO₂ on one electrode, beyond the usual shift between those films, 30% of the barriers differed by over 0.25 eV (14% of their mean), and the worst by 2.5 eV, which can reverse the change on switching. So such a difference may come from the face that was found, and not from the film or electrode."], "members": [{"member": "Mo(110)", "note": "Its cell has 79 Å², with an electrode strained by up to 2%. It has doubts on the k-mesh.", "r²SCAN+rVV10": -0.032}, {"member": "Ti-ended TiN(111)", "note": "Its cell has 79 Å², with an electrode strained by up to 1%. It has doubts on spin.", "r²SCAN+rVV10": -0.038}, {"member": "W(110)", "note": "Its cell has 79 Å², with an electrode strained by up to 2%. It has doubts on the k-mesh.", "r²SCAN+rVV10": -0.012}]}, {"quantity": "the built-in voltage, as the top's electron barrier less the bottom's at no displacement field, in V", "methods_and_checks": ["Each is a shorted, periodic stack at 0 K, relaxed in r²SCAN+rVV10 in VASP from one domain, with interfaces that the learned potential PET-MAD proposed. The other methods are single points on that structure. The electrodes are strained onto the film, by amounts and in cells that can differ between members. An alloy is one ordered arrangement. A stack with an electrode of pure Fe, Co or Ni has collinear spin, and any other has no spin, even if it's magnetic. A barrier is the distance from the Fermi level to the film's band edge, extrapolated to its outermost cations along the straight line of the electrostatic potential at its middle's atoms, whose slope is the field. In a polar (001) fluorite that line is fitted with a tail from each face, which falls to 31% a plane, so its field is the one that the middle would have without the faces' distortions. The four built-in voltages that we checked against measurements were a mean of 1.3 V (about 190%) off, and two had the wrong sign. Faces of nearly the same energy can have very different barriers, and the search can miss a lower one. Between HfO₂, Hf₀.₅Zr₀.₅O₂ and ZrO₂ on one electrode, beyond the usual shift between those films, 30% of the barriers differed by over 0.25 eV (14% of their mean), and the worst by 2.5 eV, which can reverse the change on switching. So such a difference may come from the face that was found, and not from the film or electrode."], "members": [{"member": "Mo(110)", "note": "Its cell has 79 Å², with an electrode strained by up to 2%. It has doubts on the k-mesh.", "r²SCAN+rVV10": -0.11, "PBEsol": -0.1, "LDA": -0.1, "RPBE": -0.1, "TASK": -0.11}, {"member": "Ti-ended TiN(111)", "note": "Its cell has 79 Å², with an electrode strained by up to 1%. It has doubts on spin.", "r²SCAN+rVV10": 0.18, "PBEsol": 0.17, "LDA": 0.18, "RPBE": 0.17, "TASK": 0.17}, {"member": "W(110)", "note": "Its cell has 79 Å², with an electrode strained by up to 2%. It has doubts on the k-mesh.", "r²SCAN+rVV10": 0.01, "PBEsol": 0.01, "LDA": 0.01, "RPBE": 0.01, "TASK": 0.01}], "agreement": {"margin": 0.05, "all methods": {"on_each_member's_sign": {"agree": 2, "disagree": 0, "too_close_to_tell": 1}, "on_each_pair's_order": {"agree": 3, "disagree": 0}}, "PBEsol against r²SCAN+rVV10": {"on_each_member's_sign": {"agree": 2, "disagree": 0, "too_close_to_tell": 1}, "on_each_pair's_order": {"agree": 3, "disagree": 0}, "mean_difference": 0.0, "mean_absolute_difference_as_percent_of_the_mean_size": 6.7, "mean_absolute_difference_in_changes_between_members_as_percent_of_their_mean_size": 6.9}, "LDA against r²SCAN+rVV10": {"on_each_member's_sign": {"agree": 2, "disagree": 0, "too_close_to_tell": 1}, "on_each_pair's_order": {"agree": 3, "disagree": 0}, "mean_difference": 0.00333, "mean_absolute_difference_as_percent_of_the_mean_size": 3.3, "mean_absolute_difference_in_changes_between_members_as_percent_of_their_mean_size": 3.4}, "RPBE against r²SCAN+rVV10": {"on_each_member's_sign": {"agree": 2, "disagree": 0, "too_close_to_tell": 1}, "on_each_pair's_order": {"agree": 3, "disagree": 0}, "mean_difference": 0.0, "mean_absolute_difference_as_percent_of_the_mean_size": 6.7, "mean_absolute_difference_in_changes_between_members_as_percent_of_their_mean_size": 6.9}, "TASK against r²SCAN+rVV10": {"on_each_member's_sign": {"agree": 2, "disagree": 0, "too_close_to_tell": 1}, "on_each_pair's_order": {"agree": 3, "disagree": 0}, "mean_difference": -0.00333, "mean_absolute_difference_as_percent_of_the_mean_size": 3.3, "mean_absolute_difference_in_changes_between_members_as_percent_of_their_mean_size": 3.4}}}, {"quantity": "the energy polarised upwards less downwards, in J/m²", "methods_and_checks": ["Each is a shorted, periodic stack at 0 K, relaxed in r²SCAN+rVV10 in VASP from one domain, with interfaces that the learned potential PET-MAD proposed. The other methods are single points on that structure. The electrodes are strained onto the film, by amounts and in cells that can differ between members. An alloy is one ordered arrangement. A stack with an electrode of pure Fe, Co or Ni has collinear spin, and any other has no spin, even if it's magnetic. These energies have no measured values to be checked against. Faces of nearly the same energy can have very different barriers, and the search can miss a lower one. Between HfO₂, Hf₀.₅Zr₀.₅O₂ and ZrO₂ on one electrode, beyond the usual shift between those films, 30% of the barriers differed by over 0.25 eV (14% of their mean), and the worst by 2.5 eV, which can reverse the change on switching. So such a difference may come from the face that was found, and not from the film or electrode."], "members": [{"member": "Mo(110)", "note": "Its cell has 79 Å², with an electrode strained by up to 2%. It has doubts on the k-mesh.", "r²SCAN+rVV10": -0.14, "PBEsol": -0.15, "LDA": -0.17, "RPBE": -0.09}, {"member": "Ti-ended TiN(111)", "note": "Its cell has 79 Å², with an electrode strained by up to 1%. It has doubts on spin.", "r²SCAN+rVV10": -0.03, "PBEsol": -0.01, "LDA": 0.0, "RPBE": -0.02}, {"member": "W(110)", "note": "Its cell has 79 Å², with an electrode strained by up to 2%. It has doubts on the k-mesh.", "r²SCAN+rVV10": -0.11, "PBEsol": -0.11, "LDA": -0.11, "RPBE": -0.09}], "agreement": {"margin": 0.03, "all methods": {"on_each_member's_sign": {"agree": 2, "disagree": 0, "too_close_to_tell": 1}, "on_each_pair's_order": {"agree": 2, "disagree": 0, "too_close_to_tell": 1}}, "PBEsol against r²SCAN+rVV10": {"on_each_member's_sign": {"agree": 2, "disagree": 0, "too_close_to_tell": 1}, "on_each_pair's_order": {"agree": 2, "disagree": 0, "too_close_to_tell": 1}, "mean_difference": 0.00333, "mean_absolute_difference_as_percent_of_the_mean_size": 10.7, "mean_absolute_difference_in_changes_between_members_as_percent_of_their_mean_size": 27.3}, "LDA against r²SCAN+rVV10": {"on_each_member's_sign": {"agree": 2, "disagree": 0, "too_close_to_tell": 1}, "on_each_pair's_order": {"agree": 2, "disagree": 0, "too_close_to_tell": 1}, "mean_difference": 0.0, "mean_absolute_difference_as_percent_of_the_mean_size": 21.4, "mean_absolute_difference_in_changes_between_members_as_percent_of_their_mean_size": 54.5}, "RPBE against r²SCAN+rVV10": {"on_each_member's_sign": {"agree": 2, "disagree": 0, "too_close_to_tell": 1}, "on_each_pair's_order": {"agree": 2, "disagree": 0, "too_close_to_tell": 1}, "mean_difference": 0.0267, "mean_absolute_difference_as_percent_of_the_mean_size": 28.6, "mean_absolute_difference_in_changes_between_members_as_percent_of_their_mean_size": 36.4}}}, {"quantity": "the energy of the change, with the film polarised upwards, in eV for each atom or OH added, removed or replaced, against the gases' molecules", "methods_and_checks": ["Each is a shorted, periodic stack at 0 K, relaxed in r²SCAN+rVV10 in VASP from one domain, with interfaces that the learned potential PET-MAD proposed. The other methods are single points on that structure. The electrodes are strained onto the film, by amounts and in cells that can differ between members. An alloy is one ordered arrangement. A stack with an electrode of pure Fe, Co or Ni has collinear spin, and any other has no spin, even if it's magnetic. These energies have no measured values to be checked against. Faces of nearly the same energy can have very different barriers, and the search can miss a lower one. Between HfO₂, Hf₀.₅Zr₀.₅O₂ and ZrO₂ on one electrode, beyond the usual shift between those films, 30% of the barriers differed by over 0.25 eV (14% of their mean), and the worst by 2.5 eV, which can reverse the change on switching. So such a difference may come from the face that was found, and not from the film or electrode."], "members": [{"member": "Mo(110)", "note": "Its cell has 79 Å², with an electrode strained by up to 2%. It has doubts on the k-mesh.", "r²SCAN+rVV10": -0.7, "PBEsol": -0.73, "LDA": -0.89, "RPBE": -0.4}, {"member": "Ti-ended TiN(111)", "note": "Its cell has 79 Å², with an electrode strained by up to 1%. It has doubts on spin.", "r²SCAN+rVV10": -0.89, "PBEsol": -0.89, "LDA": -1.06, "RPBE": -0.58}, {"member": "W(110)", "note": "Its cell has 79 Å², with an electrode strained by up to 2%. It has doubts on the k-mesh.", "r²SCAN+rVV10": -0.71, "PBEsol": -0.71, "LDA": -0.85, "RPBE": -0.41}], "agreement": {"margin": 0.05, "all methods": {"on_each_member's_sign": {"agree": 3, "disagree": 0}, "on_each_pair's_order": {"agree": 2, "disagree": 0, "too_close_to_tell": 1}}, "PBEsol against r²SCAN+rVV10": {"on_each_member's_sign": {"agree": 3, "disagree": 0}, "on_each_pair's_order": {"agree": 2, "disagree": 0, "too_close_to_tell": 1}, "mean_difference": -0.01, "mean_absolute_difference_as_percent_of_the_mean_size": 1.3, "mean_absolute_difference_in_changes_between_members_as_percent_of_their_mean_size": 15.8}, "LDA against r²SCAN+rVV10": {"on_each_member's_sign": {"agree": 3, "disagree": 0}, "on_each_pair's_order": {"agree": 2, "disagree": 0, "too_close_to_tell": 1}, "mean_difference": -0.167, "mean_absolute_difference_as_percent_of_the_mean_size": 21.7, "mean_absolute_difference_in_changes_between_members_as_percent_of_their_mean_size": 26.3}, "RPBE against r²SCAN+rVV10": {"on_each_member's_sign": {"agree": 3, "disagree": 0}, "on_each_pair's_order": {"agree": 2, "disagree": 0, "too_close_to_tell": 1}, "mean_difference": 0.303, "mean_absolute_difference_as_percent_of_the_mean_size": 39.6, "mean_absolute_difference_in_changes_between_members_as_percent_of_their_mean_size": 5.3}}}, {"quantity": "the energy of the change, with the film polarised downwards, in eV for each atom or OH added, removed or replaced, against the gases' molecules", "methods_and_checks": ["Each is a shorted, periodic stack at 0 K, relaxed in r²SCAN+rVV10 in VASP from one domain, with interfaces that the learned potential PET-MAD proposed. The other methods are single points on that structure. The electrodes are strained onto the film, by amounts and in cells that can differ between members. An alloy is one ordered arrangement. A stack with an electrode of pure Fe, Co or Ni has collinear spin, and any other has no spin, even if it's magnetic. These energies have no measured values to be checked against. Faces of nearly the same energy can have very different barriers, and the search can miss a lower one. Between HfO₂, Hf₀.₅Zr₀.₅O₂ and ZrO₂ on one electrode, beyond the usual shift between those films, 30% of the barriers differed by over 0.25 eV (14% of their mean), and the worst by 2.5 eV, which can reverse the change on switching. So such a difference may come from the face that was found, and not from the film or electrode."], "members": [{"member": "Mo(110)", "note": "Its cell has 79 Å², with an electrode strained by up to 2%. It has doubts on the k-mesh.", "r²SCAN+rVV10": -0.48, "PBEsol": -0.48, "LDA": -0.62, "RPBE": -0.25}, {"member": "Ti-ended TiN(111)", "note": "Its cell has 79 Å², with an electrode strained by up to 1%. It has doubts on spin.", "r²SCAN+rVV10": -0.84, "PBEsol": -0.87, "LDA": -1.05, "RPBE": -0.56}, {"member": "W(110)", "note": "Its cell has 79 Å², with an electrode strained by up to 2%. It has doubts on the k-mesh.", "r²SCAN+rVV10": -0.53, "PBEsol": -0.53, "LDA": -0.67, "RPBE": -0.27}], "agreement": {"margin": 0.05, "all methods": {"on_each_member's_sign": {"agree": 3, "disagree": 0}, "on_each_pair's_order": {"agree": 2, "disagree": 0, "too_close_to_tell": 1}}, "PBEsol against r²SCAN+rVV10": {"on_each_member's_sign": {"agree": 3, "disagree": 0}, "on_each_pair's_order": {"agree": 2, "disagree": 0, "too_close_to_tell": 1}, "mean_difference": -0.01, "mean_absolute_difference_as_percent_of_the_mean_size": 1.6, "mean_absolute_difference_in_changes_between_members_as_percent_of_their_mean_size": 8.3}, "LDA against r²SCAN+rVV10": {"on_each_member's_sign": {"agree": 3, "disagree": 0}, "on_each_pair's_order": {"agree": 2, "disagree": 0, "too_close_to_tell": 1}, "mean_difference": -0.163, "mean_absolute_difference_as_percent_of_the_mean_size": 26.5, "mean_absolute_difference_in_changes_between_members_as_percent_of_their_mean_size": 19.4}, "RPBE against r²SCAN+rVV10": {"on_each_member's_sign": {"agree": 3, "disagree": 0}, "on_each_pair's_order": {"agree": 2, "disagree": 0, "too_close_to_tell": 1}, "mean_difference": 0.257, "mean_absolute_difference_as_percent_of_the_mean_size": 41.6, "mean_absolute_difference_in_changes_between_members_as_percent_of_their_mean_size": 13.9}}}]}